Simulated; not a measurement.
{"formula": "LaNi3Ga2", "space_group": "P6/mmm", "property": "relaxed structure and formation energy", "method": {"name": "r²SCAN", "program": "dft", "known_error": "On alloys and other crystals with few anions or none in our tests, it missed measured formation enthalpies by 0.05 eV per atom and volumes by 1.5% on average. Its competing phases and elements may have used any of our builds. Put on one zero, their energies agreed within 0.13 meV per atom in nine of ten, but about one magnetic run in fifty ended in another state."}, "notes": ["A learned potential took the relaxation's first steps, and DFT finished it. No distortion of lower symmetry was looked for, except any that an order of spins or orbitals brings, so the crystal may be unstable against one.", "The hull is built from a list of measured and predicted phases of these elements, in the same method. Most of those were relaxed by a learned potential and then loosely by DFT, which in a few left the potential's cell as it was.", "In our tests the cohesive energies of 22 transition metals missed by 0.4 eV per atom on average, and a compound carries its elements' errors in proportion.", "The states at the Fermi level are averaged over about 0.1 eV.", "A label such as La1 counts that element's sites, in the structure's order.", "The formation energy is relative to double hcp La, ferromagnetic fcc Ni and α-Ga."], "structure": {"cell": {"a": 9.071, "c": 3.922}, "sites": [["La", "1a", 0, 0, 0], ["La", "2d", "1/3", "2/3", 0.5], ["Ni", "3f", 0.5, 0, 0], ["Ni", "6l", 0.1779, 0.3558, 0], ["Ga", "6k", 0.3166, 0, 0.5]], "relaxed_in": "r²SCAN", "before_relaxation": {"source": "a guess, made by putting other elements into another crystal's structure, and relaxing or resizing it with learned potentials", "space_group": "P6/mmm", "cell": {"a": 9.08, "c": 3.918}, "sites": [["La", "1a", 0, 0, 0], ["La", "2d", "1/3", "2/3", 0.5], ["Ni", "3f", 0.5, 0, 0], ["Ni", "6l", 0.1778, 0.3556, 0], ["Ga", "6k", 0.3174, 0, 0.5]]}}, "values": {"formation_energy_eV_per_atom": -0.503, "energy_above_hull_meV_per_atom": 7, "cohesive_energy_eV_per_atom": 4.43, "band_gap_eV": 0.0, "states_at_fermi_level_per_eV_per_atom": 0.54, "unenhanced_sommerfeld_coefficient_mJ_per_K2_per_mol_of_atoms": 1.28, "density_g_per_cm3": 8.1, "volume_Å3_per_atom": 15.52, "magnetic_order": "none", "dimensions_of_bonding": 3, "is_polar": false, "nearest_neighbours_Å": {"Ni–Ga": 2.45, "Ni–Ni": 2.53, "La–Ni": 2.8, "La–Ga": 3.1}, "neighbours": {"La1": "6 Ni at 2.80 Å, 12 Ga at 3.48 Å and 2 La at 3.92 Å", "La2": "6 Ga at 3.10 Å, 12 Ni (6 at 3.13 and 6 at 3.27 Å) and 2 La at 3.92 Å", "Ni1": "4 Ni at 2.53 Å, 4 Ga at 2.57 Å and 4 La at 3.27 Å", "Ni2": "4 Ga at 2.45 Å, 4 Ni (2 at 2.53 and 2 at 2.80 Å) and 3 La (1 at 2.80 and 2 at 3.13 Å)", "Ga": "6 Ni (4 at 2.45 and 2 at 2.57 Å), 2 Ga at 2.87 Å and 4 La (2 at 3.10 and 2 at 3.48 Å) [1 more Ga at 3.33 Å]"}, "lowest_mixture_of_other_formulas": [{"formula": "LaNi2Ga3", "space_group": "Cmcm", "share_of_atoms": 0.5, "formation_energy_eV_per_atom": -0.612, "structure_is_by_analogy": true}, {"formula": "LaNi4Ga", "space_group": "Cmmm", "share_of_atoms": 0.5, "formation_energy_eV_per_atom": -0.408, "structure_is_by_analogy": true}], "energy_above_that_mixture_meV_per_atom": 7}, "notes_on_the_results": {"notes": ["Another structure of this formula, one from the Materials Project in space group P-62m, lies 1 meV per atom above the crystal, which counts as a tie, and its volume is about 2% larger.", "The relaxed crystal is itself among the listed phases, one built by analogy with a form of TbNi₃Ga₂.", "No lower state came from starting with parallel spins."]}, "run_times": {"relaxation_and_ground_state": ["The learned potential PET-OMat, first guess at the structure, which DFT may not use (18 atoms): 11 s on 4 vCPUs (AMD EPYC).", "r²SCAN single point, 4 runs (18 atoms): from 11 s (144 k-points, light settings) to 24 s (144 k-points, spin-polarised, light settings) on 4 vCPUs (AMD EPYC), summing to 82 s.", "r²SCAN single point (18 atoms, 468 k-points): 15 s on 16 vCPUs (AMD EPYC).", "r²SCAN relaxation (18 atoms, 160 k-points, 4 steps): 18 s on 16 vCPUs (Intel Xeon).", "r²SCAN single point with band energies (18 atoms, 250 k-points, bands at 108 k-points): 23 s on 16 vCPUs (AMD EPYC).", "Together these used 21 vCPU-minutes."]}}